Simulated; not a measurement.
{"formula": "BaMnO3", "space_group": "P-6m2", "property": "magnetocrystalline anisotropy and orbital moments", "method": {"name": "r²SCAN with spin–orbit coupling, in the projected form, by second variation", "program": "dft", "known_error": "On insulators with first-row d³ or high-spin d⁵ ions in our tests, it missed the measured anisotropy by up to 0.35 meV per magnetic atom. On eight of those in the DFT code, second variation missed by up to 0.13 meV, which was half of that crystal's measured value, and gave the wrong sign for one with a tiny anisotropy. r²SCAN has no unique form for spins that can tilt. On 60 random magnets with small cells, in the DFT code but with older PAW data and coarser k-meshes, the spin–orbit part in its multicollinear form, which we trust less, differed from the projected form's by a median of 21%, and had the other sign for 6. In the projected form, second variation came within 10% of self-consistent runs for 56 of the 58 of those that had both."}, "notes": ["The anisotropy is for 0 K, and includes the dipolar energy. We haven't tested the orbital moments against measurements.", "The remaining notes are on the crystal's structure and ground state.", "In our tests on oxides, the gap in r²SCAN with a U missed measured ones by 0.5 eV on average, and was about as often too wide as too narrow.", "r²SCAN+U can choose the wrong magnetic order, or give one to a crystal that really has none."], "caution": "Some of these results are doubtful; see the notes after them.", "structure": {"cell": {"a": 5.67, "c": 14.022}, "sites": [["Ba", "1a", 0, 0, 0], ["Ba", "1d", "1/3", "2/3", 0.5], ["Ba", "2g", 0, 0, 0.3341], ["Ba", "2i", "2/3", "1/3", 0.1648], ["Mn", "2h", "1/3", "2/3", 0.0873], ["Mn", "2h", "1/3", "2/3", 0.2642], ["Mn", "2i", "2/3", "1/3", 0.4095], ["O", "3j", 0.4823, 0.5177, 0], ["O", "3k", 0.8111, 0.1889, 0.5], ["O", "6n", 0.1862, 0.8138, 0.1738], ["O", "6n", 0.5004, 0.4996, 0.3355]], "relaxed_in": "r²SCAN+U (U = 1.7 eV on Mn)", "starting_structure": "a calculated one from the Materials Project"}, "values": {"anisotropy_constant_MJ_per_m3": -0.2, "anisotropy_energy_meV_per_magnetic_atom": -0.082, "easy_plane_at_right_angles_to": "c", "direction_is_clear_of_the_known_error": false, "orbital_moments_μB": {"spins along c": {"Mn1": -0.01, "Mn2": -0.012, "Mn3": -0.012}, "spins along a": {"Mn1": -0.011, "Mn2": -0.012, "Mn3": -0.013}}}, "ground_state": {"method": "r²SCAN+U", "program": "dft", "energy_above_hull_meV_per_atom": 0, "magnetic_order": "antiferromagnetic"}, "notes_on_the_results": {"notes": ["In the calculated order, spins are opposed in all of the Mn1–Mn1 pairs at 2.45 Å and in all of the Mn1–Mn2 pairs at 2.48 Å. An element's sites are numbered as they come in the structure. The real crystal's pattern can be another.", "Spin–orbit coupling is added to the collinear state by second variation. In r²SCAN the spin moments within atomic spheres are Mn1 ±2.40, Mn2 ±2.44, Mn3 ±2.44, O3 ±0.03 μB. This calculation leaves out the U, so its moments and gap differ from the ground state's. Without spin–orbit coupling, and on a rough k-mesh, the gap is about 2.4 eV.", "The spins come out lying in the plane at right angles to c. Along c they cost 0.082 meV per magnetic atom more, so K = −0.202 MJ/m³. In our tests on insulators semilocal functionals have missed by as much as this K, so which direction is easiest is in some doubt.", "In meV per magnetic atom, the energy along a less that along c is made of −0.038 from spin–orbit coupling in second variation and −0.044 from the dipolar fields between the atoms (without a sample's shape). Half the change in each element's spin–orbit energy is Ba +0.002, Mn −0.041, O +0.001. That splits what two elements cause together equally between them, and would add up to the first part if second order were exact.", "Orbital moments are means over a site's atoms, projected on orthogonalised (Löwdin) atomic orbitals, in second variation, and positive where parallel to the atom's spin.", "The dipolar part is summed over the spin density of the run without spin–orbit coupling. It leaves out each atom's field on itself, taking an atom to be all the points that lie nearest to it. With touching spheres as the atoms, it would be −0.047 meV per magnetic atom, in place of −0.044.", "In its projected form, r²SCAN sees the spin density only along the direction that is being tested, so a tilt of the spins away from that direction has no exchange field.", "The finest k-mesh has 256 points, with a smearing of 0.05 eV. The directions are compared by their free energies at that smearing. The PAW data and the cutoff, of 594 eV, are the defaults of the DFT code."]}, "run_times": {"this_property": ["r²SCAN single point (30 atoms, 32 k-points, spin-polarised): 30 s on 8 vCPUs (Intel Xeon).", "NumPy and SciPy, dipolar sum over the spin density: 29 s on 8 vCPUs (Intel Xeon).", "r²SCAN single point with force-theorem magnetic anisotropy, continued from the converged state, 2 runs (30 atoms, 32 k-points, spin-polarised): 1.7 min and 5.0 min (256-point k-mesh for the non-self-consistent bands) on 8 vCPUs (Intel Xeon).", "Together these used 62 vCPU-minutes."]}}